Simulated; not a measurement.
{"formula": "La5Cu4AuAl15", "space_group": "I4mm", "property": "electric field gradients and quadrupole couplings", "method": {"name": "r²SCAN", "program": "dft", "known_error": "In our tests on 74 crystals, 83 quadrupole couplings of various elements lay typically 10% from the measured ones, and within 25% four times in five, though small ones can be far off."}, "notes": ["Spin–orbit coupling is left out, which can move the gradients at and beside Au. In our tests it moved some heavy elements' by next to nothing, and Bi's in Bi₂Se₃ by over half."], "caution": "Some of these results are doubtful; see the notes after them.", "values": {"sites": null}, "structure": {"cell": {"a": 4.307, "c": 53.507}, "sites": [["La", "2a", 0, 0, 0], ["La", "2a", 0, 0, 0.1988], ["La", "2a", 0, 0, 0.3971], ["La", "2a", 0, 0, 0.5996], ["La", "2a", 0, 0, 0.798], ["Cu", "2a", 0, 0, 0.0726], ["Cu", "2a", 0, 0, 0.2709], ["Cu", "2a", 0, 0, 0.6718], ["Cu", "2a", 0, 0, 0.87], ["Au", "2a", 0, 0, 0.472], ["Al", "2a", 0, 0, 0.118], ["Al", "2a", 0, 0, 0.3162], ["Al", "2a", 0, 0, 0.5191], ["Al", "2a", 0, 0, 0.7172], ["Al", "2a", 0, 0, 0.9154], ["Al", "4b", 0, 0.5, 0.0498], ["Al", "4b", 0, 0.5, 0.1491], ["Al", "4b", 0, 0.5, 0.2482], ["Al", "4b", 0, 0.5, 0.3473], ["Al", "4b", 0, 0.5, 0.4463]], "relaxed_in": "r²SCAN", "starting_structure": "a calculated one from the Materials Project"}, "ground_state": {"method": "r²SCAN", "program": "dft", "energy_above_hull_meV_per_atom": 2, "magnetic_order": "none"}, "notes_on_the_results": {"notes": ["The gradients are for atoms at rest. Vzz is the tensor's principal value of largest size, in 10²¹ V/m², and η its asymmetry. C_Q is the size of eQVzz/h, for ¹⁹⁷Au, which has spin 3/2 and Q = +547 mb (Stone, IAEA, INDC(NDS)-0833, 2021). A site's number counts its element's sites in the structure's order. None is given as a value, since a gradient at Au didn't settle.", "The gradient at Au didn't settle, since its Vzz of about −0.02 changes by 0.62 on a coarser mesh of k-points.", "Vzz at other sites: La1 +6.69, La2 +5.71, La3 +6.69, La4 +5.59, La5 +5.74, Cu1 +0.31, Cu2 +0.49, Cu3 +0.57, Cu4 +0.19, Al1 −0.35, Al2 −0.27, Al3 −0.26, Al4 −0.29, Al5 −0.56, Al6 +1.98, Al7 +1.91, Al8 +1.91, Al9 +1.91, Al10 +1.85. Vzz at Cu1, Cu4, Al1, Al2, Al3 and Al4 is unsure, since it changes much with the k-points.", "At another element's site that isn't called unsure, a coarser mesh of k-points may change the gradient by up to a quarter, or by 0.04 × 10²¹ V/m² where it is small."]}, "run_times": {"this_property": ["r²SCAN single point with electric field gradients, 2 runs (25 atoms, 800 eV cutoff): 1.8 min (121 k-points) and 2.2 min (225 k-points) on 16 vCPUs (AMD EPYC)."]}}